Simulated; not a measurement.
{"reaction": "ZrCl4(CO) → ZrCl4 + CO", "what": "Loss of CO from carbonyltetrachlorozirconium as a neutral molecule, in the gas", "ligands": {"CO": "carbonyl"}, "about": "Each species is calculated as one uncharged molecule in vacuum, in its lowest form found, whatever its form in a real solid, liquid or vapour. Molecules are chosen to fill series, and some have never been made.", "series": ["Loss of CO from MCl4(CO) as a neutral molecule, in the gas", "Loss of L from ZrCl4L as a neutral molecule, in the gas", "Loss of CO from Zr(CO)Z4 as a neutral molecule, in the gas"], "method": {"program": "The DFT code, in Gaussian basis sets, with all electrons and scalar relativity (X2C).", "structures": "Shapes, conformers and spins were searched with the learned potential OrbMol-v2. The lowest few of each spin were then relaxed in PBE0-D3(BJ), which also gave the harmonic vibrations. That used x2c-TZVPPall on C and H, and the energies' basis on other atoms.", "energies": "Single points on those structures, each with a search for lower electronic states, in x2c-TZVPPall (quadruple zeta from K on) with added diffuse functions, and with no counterpoise correction. Open shells are unrestricted, and so is a singlet where that lowers it. Each species has the spin that is lowest in ωB97M-V, which is the main method. ωB97M(2) is a double hybrid.", "CCSD(T)": "On restricted Hartree–Fock orbitals, in x2c-TZVPPall, plus MP2's change on going to x2c-QZVPPall with added diffuse functions. Hf to Hg instead have cc-pwCVTZ-PP and cc-pwCVQZ-PP, with core potentials. The valence is correlated, with any shells just under it, and the rest is frozen. It isn't extrapolated to a complete basis.", "thermal_terms": "An ideal gas at 1 bar, of rigid rotors with PBE0-D3(BJ)'s unscaled harmonic vibrations. The entropy of modes under about 100 cm⁻¹ is damped by Grimme's formula. Only one conformer counts, so entropies and free energies of floppy molecules are rough. All the methods share these terms, and the spin–orbit shift.", "charges_and_bond_orders": "Intrinsic charges and spin populations come from the DFT code's own form of intrinsic atomic orbitals, and bond orders are Wiberg–Mayer indices in similar orbitals.", "spin_orbit_coupling": "Its shift is that of self-consistent two-component PBE0, in a triple-zeta basis with spin–orbit core potentials on heavy atoms. A light degenerate radical has its first-order lowering instead, and a free F, Cl or Br atom has its hydride's shift plus that lowering (an atom's from the DFT code's built-in PBE atom)."}, "check_against_measurements": "This reaction counts as unchecked, as the check had too few cases like it. On 25 measured binding enthalpies of neutral ligands (mostly CO on transition metals, and amines and ethers on group 13), ωB97M-V is off by a mean of 13 kJ/mol (12%), and misses the marks that were set beforehand.", "check_of_the_search": "Of 139 random reactions that were searched again, with 2.5 times the effort and other random starts, 0 of 263 species and 2 of 32 saddles came out over 4 kJ/mol lower. The largest fall in a barrier was 41 kJ/mol (13%). The reaction enthalpies moved by a mean of 0.1 kJ/mol (0.04%). That leaves out 1 whose repeat hadn't ended.", "products_less_reactants": {"enthalpy_at_298_K_kJ_per_mol": {"ωB97M-V": 21.3, "PBE0-D3(BJ)": 26.0, "r²SCAN-D4": 26.2, "ωB97M(2)": 23.4, "CCSD(T)": 20.2}, "agreement": "The 5 values agree on its sign. They span 6 kJ/mol, or 28% of ωB97M-V's.", "its_parts_kJ_per_mol": {"ωB97M-V electronic energy": 26.2, "spin–orbit shift": 0.0, "PBE0-D3(BJ) zero-point energy": -5.3, "heating to 298 K": 0.5}, "PBE0-D3(BJ)_entropy_at_298_K_J_per_mol_K": 129, "ωB97M-V_Gibbs_energy_at_1_bar_kJ_per_mol": {"298 K": -17, "500 K": -45, "700 K": -71}, "D3(BJ)_dispersion's_part_of_PBE0's_value_kJ_per_mol": 8.5}, "the_broken_bond_in_PBE0-D3(BJ)": {"ligand": "CO", "distances_Å": {"Zr–C": 2.576}, "bond_order": 0.28, "relaxed_force_constant_N_per_m": 37, "ligand's_intrinsic_charge_e": 0.1, "ligand's_Bader_charge_e": 0.01, "electronic_energy_to_part_the_unrelaxed_fragments_kJ_per_mol": 44, "their_relaxation_afterwards_kJ_per_mol": {"the rest": -13, "the ligand": 0}}, "ceilings_on_the_rate": {"method": "A rough ceiling, as no path was searched: the equilibrium constant, times the rate at which the two products would rejoin if every collision of hard spheres 5 Å across did so, and at most kT/h. A barrier to rejoining, a change of spin or the need to line up makes the real rate lower, perhaps by powers of ten. It's the forward rate alone, in the high-pressure limit, so a small molecule at a reactor's pressure can be far slower, and a surface far faster. The rates aren't checked against measurements, and an error of 10 kJ/mol changes one 8-fold at 300 °C. The methods share their entropies, whose error can be tenfold too, and isn't in the spread.", "200 °C": "In every method it's at the cap that kT/h sets, 10^13.0 per s, so the energies don't limit it.", "300 °C": "In every method it's at the cap that kT/h sets, 10^13.1 per s, so the energies don't limit it.", "400 °C": "In every method it's at the cap that kT/h sets, 10^13.1 per s, so the energies don't limit it."}, "species": [{"species": "ZrCl4(CO)", "name": "carbonyltetrachlorozirconium", "formula": "CCl4OZr", "spin": "singlet", "starts_relaxed": {"by the learned potential": 32, "by DFT, until clearly higher": 5}, "in_PBE0-D3(BJ)": {"bonds_to_the_centre": [{"ligand": "Cl", "count": 3, "distances_Å": {"Zr–Cl": 2.341}, "bond_order": 0.99, "relaxed_force_constant_N_per_m": 217, "ligand's_intrinsic_charge_e": -0.33}, {"ligand": "Cl", "count": 1, "distances_Å": {"Zr–Cl": 2.324}, "bond_order": 1.04, "relaxed_force_constant_N_per_m": 239, "ligand's_intrinsic_charge_e": -0.32}, {"ligand": "CO", "count": 1, "distances_Å": {"Zr–C": 2.576}, "bond_order": 0.28, "relaxed_force_constant_N_per_m": 37, "ligand's_intrinsic_charge_e": 0.1}], "angles_degrees": {"C–Zr–Cl": [78, 180], "Cl–Zr–Cl": [102, 116]}, "centre's_charge_e": {"intrinsic": 1.21, "Bader": 2.39}, "dipole_moment_D": 2.29, "highest_filled_level_eV": -9.39, "orbital_gap_eV": 6.45, "zero_point_energy_kJ_per_mol": 31.7, "entropy_at_298_K_J_per_mol_K": 432, "strongest_harmonic_infrared_bands_[cm⁻¹,km/mol]": [[133, 6], [172, 6], [363, 5], [408, 366], [2281, 130]], "atoms_Å": "Zr 0.000 0.000 0.000; Cl 1.948 -0.254 -1.273; Cl -0.373 2.137 0.880; Cl 0.514 -1.220 1.911; Cl -1.895 -1.124 -0.793; C -0.570 1.351 -2.118; O -0.820 1.938 -3.036"}}, {"species": "ZrCl4", "name": "zirconium tetrachloride", "formula": "Cl4Zr", "spin": "singlet", "starts_relaxed": {"by the learned potential": 16, "by DFT, until clearly higher": 3}, "in_PBE0-D3(BJ)": {"bonds_to_the_centre": [{"ligand": "Cl", "count": 4, "distances_Å": {"Zr–Cl": 2.316}, "bond_order": 1.06, "relaxed_force_constant_N_per_m": 249, "ligand's_intrinsic_charge_e": -0.32}], "angles_degrees": {"Cl–Zr–Cl": [109, 110]}, "centre's_charge_e": {"intrinsic": 1.26, "Bader": 2.37}, "dipole_moment_D": 0.0, "highest_filled_level_eV": -9.71, "orbital_gap_eV": 7.02, "zero_point_energy_kJ_per_mol": 13.0, "entropy_at_298_K_J_per_mol_K": 363, "strongest_harmonic_infrared_bands_[cm⁻¹,km/mol]": [[105, 8], [427, 352]], "atoms_Å": "Zr 0.000 0.000 0.000; Cl 0.553 -2.246 0.125; Cl 0.096 0.698 -2.206; Cl 1.498 1.234 1.263; Cl -2.144 0.314 0.816"}}, {"species": "CO", "name": "carbon monoxide", "formula": "CO", "smiles": "[C-]#[O+]", "spin": "singlet"}], "run_times": ["search over shapes, conformers and spins, with the learned potential OrbMol-v2, 3 runs (2 to 7 atoms): 11 to 39 s each on 4 vCPUs (AMD EPYC, Intel Xeon).", "PBE0-D3(BJ) relaxations and vibrations, in the DFT code, 3 runs (2 to 7 atoms): 6 to 768 s each on 4 vCPUs (AMD EPYC).", "single points in four functionals, with PBE0's charges and bond orders, in the DFT code, 3 runs (2 to 7 atoms): 9 to 159 s each on 4 vCPUs (AMD EPYC).", "PBE0 single points without and with spin–orbit coupling, in the DFT code, 3 runs (2 to 7 atoms): 3 to 32 s each on 4 vCPUs (AMD EPYC).", "CCSD(T) in a triple-zeta basis, and MP2 in a quadruple-zeta one, in the DFT code (7 atoms): 80 s on 16 vCPUs (AMD EPYC).", "CCSD(T) in a triple-zeta basis, and MP2 in a quadruple-zeta one, in the DFT code (5 atoms): 30 s on 8 vCPUs (AMD EPYC).", "CCSD(T) in a triple-zeta basis, and MP2 in a quadruple-zeta one, in the DFT code (2 atoms): 3 s on 4 vCPUs (AMD EPYC).", "PBE0-D3(BJ) single points of the two unrelaxed fragments, in the DFT code (5 atoms): 12 s on 4 vCPUs (AMD EPYC)."]}